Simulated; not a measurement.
{"formula": "W3MoTe6Se2", "space_group": "P-6m2", "property": "electric field gradients and quadrupole couplings", "method": {"name": "r²SCAN+rVV10", "program": "dft", "known_error": "In our tests on 74 crystals, 83 quadrupole couplings of various elements lay typically 10% from the measured ones, and within 25% four times in five, though small ones can be far off."}, "notes": ["The gradients are for atoms at rest. Vzz is the tensor's principal value of largest size. A coupling is the size of eQVzz/h, for the isotope's tabulated quadrupole moment Q (Stone, IAEA, INDC(NDS)-0833, 2021). A site's number counts its element's sites in the structure's order.", "Spin–orbit coupling is left out, which can move the gradients at and beside W and Te. In our tests it moved some heavy elements' by next to nothing, and Bi's in Bi₂Se₃ by over half.", "We haven't compared a gradient at W1 and W2 with measurement, so the known error doesn't cover it.", "The remaining notes are on the crystal's structure and ground state.", "The ground state's two gaps alone don't show whether spin–orbit coupling has inverted the bands.", "With spin–orbit coupling a gap in r²SCAN+rVV10 is usually too narrow, unless the bands are inverted, so it needn't be nearer the real one than the gap without."], "caution": "The crystal's structure or ground state is in some doubt; see the notes after the results.", "values": {"sites": {"W1": {"Vzz_1e21_V_per_m2": -21.3, "asymmetry": 0.0}, "W2": {"Vzz_1e21_V_per_m2": -17.2, "asymmetry": 0.0}, "Mo": {"Vzz_1e21_V_per_m2": -5.82, "asymmetry": 0.0, "Vzz_axis": "along c", "isotope": "95Mo", "quadrupole_coupling_size_MHz": 3.1, "highest_NQR_line_MHz": 0.929}, "Te1": {"Vzz_1e21_V_per_m2": -16.2, "asymmetry": 0.0}, "Te2": {"Vzz_1e21_V_per_m2": -15.8, "asymmetry": 0.0}, "Te3": {"Vzz_1e21_V_per_m2": -19.6, "asymmetry": 0.0}, "Se": {"Vzz_1e21_V_per_m2": -11.0, "asymmetry": 0.0}}}, "structure": {"cell": {"a": 3.474, "c": 27.927}, "sites": [["W", "1a", 0, 0, 0], ["W", "2h", "1/3", "2/3", 0.2433], ["Mo", "1b", 0, 0, 0.5], ["Te", "2g", 0, 0, 0.178], ["Te", "2g", 0, 0, 0.3087], ["Te", "2h", "1/3", "2/3", 0.4348], ["Se", "2h", "1/3", "2/3", 0.0576]], "relaxed_in": "r²SCAN+rVV10", "starting_structure": "a calculated one from the Alexandria database"}, "ground_state": {"method": "r²SCAN+rVV10", "program": "dft", "energy_above_hull_meV_per_atom": 41, "magnetic_order": "none"}, "notes_on_the_results": {"notes": ["By Löwdin's projections, Mo's d orbitals hold 5.49 electrons, and dxy + dx²−y² − (dxz + dyz)/2 − dz² is +0.02, with z along the axis of Vzz. These counts move charge from anions to cations, so they compare only between sites with like neighbours, and to about 0.03 electron. A positive imbalance makes Vzz more positive, but uneven p orbitals, which aren't counted, often outweigh it.", "The remaining notes are on the crystal's structure and ground state.", "In r²SCAN+rVV10, a gap as narrow as this crystal's is often half the real one, or less."]}, "run_times": {"this_property": ["r²SCAN+rVV10 single point with electric field gradients (12 atoms, 242 k-points): 41 s on 4 vCPUs (AMD EPYC).", "r²SCAN+rVV10 single point (12 atoms, 242 k-points): 57 s on 4 vCPUs (AMD EPYC).", "Together these used 6.5 vCPU-minutes."]}}